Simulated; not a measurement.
{"formula": "ZnFeSn2O6", "space_group": "P1", "property": "quasiparticle band gap", "method": {"name": "G₀W₀ from r²SCAN, without phonons or spin–orbit coupling", "program": "VASP 6.6.1", "known_error": "In our tests on 16 magnetic insulators of 3d metals, G₀W₀ from r²SCAN missed the measured gap, mostly an optical one, by 0.35 eV on average and by 1.1 at worst, and was usually too narrow, but in one more, which r²SCAN leaves nearly without a gap, it was 2.3 eV too narrow."}, "notes": ["The remaining notes are on the crystal's structure and ground state.", "In our tests on oxides, the gap in r²SCAN with a U missed measured ones by 0.5 eV on average, and was about as often too wide as too narrow.", "r²SCAN+U can choose the wrong magnetic order, or give one to a crystal that really has none.", "With a U, an order of the d orbitals can distort a crystal far more than it really does."], "caution": "The crystal's structure or ground state is in some doubt; see the notes after the results.", "values": {"band_gap_eV": null}, "structure": {"cell": {"a": 5.286, "b": 5.332, "c": 5.591, "alpha": 91.9, "beta": 116.69, "gamma": 119.45}, "sites": [["Zn", "1a", 0, 0, 0], ["Fe", "1a", 0.4547, 0.7175, 0.178], ["Sn", "1a", 0.0335, 0.5078, 0.5464], ["Sn", "1a", 0.4326, 0.2068, 0.645], ["O", "1a", 0.2329, 0.797, 0.3567], ["O", "1a", 0.2347, 0.9177, 0.8388], ["O", "1a", 0.527, 0.601, 0.8465], ["O", "1a", 0.5495, 0.4022, 0.3572], ["O", "1a", 0.9176, 0.3042, 0.8366], ["O", "1a", 0.9525, 0.1221, 0.3519]], "relaxed_in": "r²SCAN+U (U = 2.5 eV on Fe)", "starting_structure": "a calculated one, made by putting other elements into a structure from the Materials Project or the Crystallography Open Database and relaxing it with the learned potential PET-OMat"}, "ground_state": {"method": "r²SCAN+U", "program": "our DFT code", "energy_above_hull_meV_per_atom": 42, "band_gap_eV": 0.67, "band_gap_with_spin_orbit_eV": 0.67, "magnetic_order": "antiferromagnetic", "kind_of_order_is_decided_in_this_method": false}, "notes_on_the_results": {"notes": ["G₀W₀ gives no result, since VASP's run in r²SCAN ended with no gap, and so would screen the crystal as a metal.", "The remaining notes are on the crystal's structure and ground state.", "The crystal's relaxation began in space group R3 with 10 atoms in the primitive cell, and didn't keep that symmetry.", "The lowest calculated mixture of competing phases rests on the fitted energy of Fe, with which that metal's compounds are usually off by 0.1 eV for each of its atoms, and seldom by over 0.3. Alloys and other metal-rich compounds of Fe are left out in r²SCAN+U, and one of them might lower the mixture.", "The magnetic order is undecided, since the lowest states are too close to rank with confidence.", "The gap depends on the order: in r²SCAN+U and on the same k-points, another state, with a net moment of 4.0 μB per formula unit, has a gap that is 0.08 eV narrower."]}, "run_times": {"this_property": ["VASP, ground state for G₀W₀, unfinished (20 atoms, 2×2×2 k-mesh): 7.5 min on 32 vCPUs (AMD EPYC)."]}}